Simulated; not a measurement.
{"formula": "CsRb3K2I6", "space_group": "C2/m", "property": "band gap", "method": {"name": "HSE06, without phonons or spin–orbit coupling, but for the values that name the coupling", "program": "dft"}, "notes": ["The change that spin–orbit coupling makes to the gap is from HSE06 made self-consistent with it."], "values": {"band_gap_eV": 4.92, "gap_type": "direct", "valence_top_at": "Γ", "conduction_bottom_at": "Γ", "least_direct_gap_eV": 4.92, "band_gap_with_spin_orbit_eV": 4.58, "least_direct_gap_with_spin_orbit_eV": 4.58}, "structure": {"cell": {"a": 22.394, "b": 5.139, "c": 10.314, "beta": 103.13}, "sites": [["Cs", "2a", 0, 0, 0], ["Rb", "2c", 0, 0, 0.5], ["Rb", "4i", 0.3362, 0, 0.1686], ["K", "4i", 0.3307, 0, 0.6627], ["I", "4i", 0.1686, 0, 0.5773], ["I", "4i", 0.1715, 0, 0.0949], ["I", "4i", 0.4947, 0, 0.7364]], "relaxed_in": "r²SCAN+rVV10", "starting_structure": "a calculated one from the Alexandria database"}, "ground_state": {"method": "r²SCAN+rVV10", "program": "dft", "energy_above_hull_meV_per_atom": 15, "band_gap_eV": 4.43, "band_gap_with_spin_orbit_eV": 4.12, "magnetic_order": "none"}, "notes_on_the_results": {"on_the_method": {"known_error": "In our tests on ten ionic halides to which it gave 4 to 6 eV, HSE06 was 1.1 to 2.6 eV narrower than the measured band gap."}}, "run_times": {"this_property": ["HSE06 single point with band energies (12 atoms, 10 k-points, bands at 5 k-points): 17 s on 16 vCPUs (AMD EPYC).", "HSE06 single point (12 atoms, 10 k-points): 14 s on 16 vCPUs (Intel Xeon).", "HSE06+SOC single point (12 atoms, 10 k-points): 3.0 min on 16 vCPUs (Intel Xeon).", "Together these used 56 vCPU-minutes."]}}